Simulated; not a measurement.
{"property": "adsorption energy beyond DFT", "adsorbate": "AlCl3", "adsorbate_name": "aluminium trichloride", "adsorbate_formula": "AlCl3", "surface": "bare anatase TiO₂(101)", "series": ["Adsorption of the methylaluminium chlorides on bare anatase TiO₂(101), changing the number of Cl", "Adsorption of compounds of Al on bare anatase TiO₂(101), changing the ligands", "Adsorption of the compounds MCl3 on bare anatase TiO₂(101), changing the central atom M", "Adsorption of AlCl3 on bare oxides, changing the oxide", "Adsorption of AlCl3 on bare TiO₂ and SrTiO₃, changing the form and face"], "definition": "The energy of the slab with one adsorbate, less those of the relaxed clean slab and the free adsorbate, so that a negative one means binding. It has no zero-point, thermal or spin–orbit term.", "slab": "The slab was cut from the bulk crystal, with 4 corrugated layers, of which the lowest is held. Its back is bare and relaxed. Its cell has 96 O and 48 Ti, and one adsorbate on one side, which is 0.86 per nm².", "structures": "A value beyond DFT is from single points on r²SCAN+rVV10's lattice and structures, and not at its own minimum. The structure with the adsorbate is the lowest found in which it stays whole, from poses that learned potentials proposed. Its Al is bonded to 1 O of the surface; 2 of its Cl are each bonded to 1 Ti of the surface.", "methods": {"RPA": "Exact exchange and the RPA's correlation on PBEsol's orbitals, with PAW, cutoffs of 570 eV for the orbitals and 200 eV for the response, and the DFT code's own corrections for that cutoff and for the mesh. It takes the whole slab, without spin, in a cell 26 Å high, with the Γ point, and the free adsorbate in a box. rSE adds renormalised single excitations.", "the functionals": "Plane-wave PAW DFT, with a dipole correction and Gaussian smearing of 0.01 eV, extrapolated to none. r²SCAN+rVV10 relaxed the slabs at a cutoff of 570 eV with the Γ point. rev-vdW-DF2, RPBE-D3, HSE06-D3 and ωB97M-V are self-consistent single points on those structures, at 510 eV (570 for ωB97M-V). D3 is the dftd3 library's, with zero damping for RPBE and Becke–Johnson damping for HSE06. The free adsorbate is in a box, at Γ. The DFT code's cutoffs are the middle of a smooth edge, and its single points have its search for lower electronic states. The slab's runs have no spin, and that with the adsorbate was tested for a magnetic state."}, "known_errors": {"beyond DFT": "This sort of face and adsorbate is unchecked against measurements. Against 13 measured energies of small molecules on bare TiO₂, RPA+rSE erred by 0.23 eV (29%) on average, nearly all by binding too strongly, which missed our marks; RPA erred by 0.06 eV (8%) on average, which met our marks; r²SCAN+rVV10 erred by 0.14 eV (18%) in the same cases. rSE can overshoot in bonds to a metal with an empty d shell. In 76 adsorptions on covalent faces, mostly weak ones (with a median of 0.4 eV), correcting a cluster to CCSD(T) moved RPA+rSE by 0.03 eV (6%) on average, and the RPA alone lay 0.09 eV (17%) from the result. In tests of convergence alone, a finer mesh or a higher response cutoff moved the RPA by 0.01 eV (1%) on average.", "the functionals": "Against 25 measured energies of small molecules on bare MgO, TiO₂ and ZnO, r²SCAN+rVV10 passed our check. It missed them by 0.12 eV on average (20% of their mean), always binding too strongly, and changes between like cases by 0.08 eV (23%). The other methods' errors in the energies were 9% in rev-vdW-DF2, 17% in RPBE-D3, 24% in HSE06-D3 and 19% in ωB97M-V. None of those adsorbates had Al or Cl, so this case counts as unchecked. In 76 adsorptions of molecules on silicon and, less often, its oxide and nitride, mostly weak ones, the mean differences from our values corrected to CCSD(T) were 8% (0.05 eV) for r²SCAN+rVV10, 10% for rev-vdW-DF2, 12% for ωB97M-V, 15% for RPBE-D3 and 17% for HSE06-D3. In 70 random cases, two searches that were at least as thorough as this one differed by over 0.05 eV in five (by up to 1.2 eV, or about 50%), and in a sixth only one of them found a minimum with the molecule whole. So a lower structure is missed in a few per cent or more. In 25 cases, 1.3 to 2 times the area moved the energy by 0.02 eV on average (1%), and 0.19 at most. In 27 cases on nine crystalline faces, a slab half as thick again moved it by 0.01 eV on average (1%) and 0.08 at most, but on rutile TiO₂(110) the thickness moved it by up to 0.3 eV (12%)."}, "notes": ["The energies count from a single molecule, but its vapour can be largely dimers or larger clusters, from which it would bind less strongly."], "adsorption_energy_eV": {"RPA+rSE": -2.92, "RPA": -2.42, "r²SCAN+rVV10": -2.72, "rev-vdW-DF2": -2.36, "RPBE-D3": -2.27, "HSE06-D3": -2.86, "ωB97M-V": -2.73}, "agreement": "All the methods agree on the sign.", "parts_of_RPA+rSE_eV": {"without_correlation": -1.54, "RPA_correlation": -0.88, "single_excitations": -0.5}, "structure": {"about": "In Å, from the slab's nearest atom, with z along the outward normal.", "cell_ang": [[11.325, 0.0, 0.0], [0.0, 10.247, 0.0], [0.0, 0.0, 34.0]], "adsorbate": ["Al 0.00 0.83 1.57", "Cl 0.00 -0.62 3.08", "Cl 1.74 2.16 1.65", "Cl -1.74 2.16 1.65"], "nearest_atoms_of_the_slab": ["O 0.00 0.00 0.00", "Ti -1.91 3.38 -0.73", "Ti 1.91 3.38 -0.73", "O 0.00 2.90 -0.79", "O -3.79 2.89 -0.66", "O 3.79 2.89 -0.66", "Ti 0.00 1.16 -1.63", "O -1.89 1.46 -1.51", "O 1.89 1.46 -1.51", "O -1.87 5.03 0.05", "O 1.87 5.03 0.05", "O -3.77 -0.11 -0.03", "O 3.77 -0.11 -0.03", "Ti 0.00 -1.73 -0.89", "Ti -3.77 1.06 -1.45", "Ti 3.77 1.06 -1.45"]}, "run_times": ["the RPA on PBEsol's orbitals, in the DFT code, 2 runs (144 to 148 atoms): 75 to 76 s each on one H100.", "the RPA on PBEsol's orbitals, for the free adsorbate, in the DFT code (4 atoms): 21 s on one H100."]}